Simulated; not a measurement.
{"formula": "BaZnOSe", "space_group": "P6_3mc", "property": "refractive index and optical absorption", "method": {"name": "r²SCAN by independent particles, moved to HSE06's gap, without excitons, local fields, phonons or spin–orbit coupling", "program": "dft", "known_error": "In our tests on 54 crystals with direct gaps over 1.2 eV, it missed the refractive index measured below the gap by 3% on average, while Abbe numbers were about a quarter too high, and absorption near the edge was often only half the measured."}, "notes": ["The onsets share the error of HSE06's gap. In our tests on 150 semiconductors to which it gave 1 to 4 eV, HSE06 missed the measured gap by 0.3 eV on average, and was up to about 1 eV too narrow in ionic ones.", "The remaining notes are on the crystal's structure and ground state.", "The gap in r²SCAN is typically 20 to 30% too narrow, by our tests."], "caution": "Some of these results are doubtful; see the notes after them.", "values": {"refractive_index_at_long_wavelengths": 2.19, "electronic_permittivity": 4.81, "refractive_index_at_589_nm": 2.3, "refractive_index_at_589_nm_by_polarisation": {"across c": 2.39, "along c": 2.12}, "birefringence_at_long_wavelengths": 0.201, "birefringence_at_589_nm": 0.266, "abbe_number": 13, "onset_of_direct_absorption_at_1_per_μm_eV": 3.09, "onset_above_band_gap_eV": 0.01, "onset_of_direct_absorption_at_10_per_μm_eV": 3.48, "direct_absorption_at_589_nm_per_μm": 0, "efficiency_of_an_ideal_solar_cell_0.5_μm_thick_by_direct_absorption_percent": 3.6}, "structure": {"cell": {"a": 4.165, "c": 12.258}, "sites": [["Ba", "2b", "1/3", "2/3", 0], ["Zn", "2a", 0, 0, 0.2201], ["O", "2a", 0, 0, 0.0662], ["Se", "2b", "1/3", "2/3", 0.2908]], "relaxed_in": "r²SCAN", "starting_structure": "a calculated one, made by putting other elements into a structure from the Materials Project or the Crystallography Open Database and relaxing it with the learned potential PET-OMat"}, "ground_state": {"method": "r²SCAN", "program": "dft", "energy_above_hull_meV_per_atom": 38, "magnetic_order": "none"}, "notes_on_the_results": {"notes": ["Every transition is moved up by 0.56 eV, which makes the least direct gap 3.07 eV, as in HSE06. That is also its band gap.", "The transition across r²SCAN's least direct gap, at Γ, is allowed: its Kane energy 2|p|²/m is 8.52 eV, as a mean over polarisations (13 across c and 0.00 along c). That is summed over the 2 transitions within about 0.03 eV of the lowest. Another strong transition lies only 0.11 eV higher, and isn't counted.", "Some polarisation reaches 1 per μm at 3.08 eV, and at 3.26 eV all of them do, a spread of 0.18 eV. By axis, it is first reached at 3.08 eV across c and 3.26 eV along c.", "Up to 10 eV, the mean ε₂, smoothed by 0.1 eV, has peaks of 6.7 at 5.0 eV, 6.9 at 6.0 eV and 8.0 at 6.8 eV.", "Sunlight (AM1.5G) offers 1.5 mA/cm² above the band gap of 3.07 eV, of which a film 500 nm thick on a mirror, with no reflection at its front, absorbs 1.4. With only the radiative loss of a perfect absorber with that gap, a film's efficiency would be 3.6%.", "Spin–orbit coupling, which is left out, narrows the least direct gap by 0.12 eV, and may move the onsets by as much."]}, "run_times": {"this_property": ["HSE06 single point (8 atoms, 72 k-points): 13 s on 16 vCPUs (AMD EPYC).", "r²SCAN single point with independent-particle optics (8 atoms, 147 k-points, 89 bands, k·p interpolation between the k-points): 29 s on 4 vCPUs (AMD EPYC).", "r²SCAN single point with independent-particle optics (8 atoms, 147 k-points, 1 k-point for the optics, 27 empty bands): 12 s on 4 vCPUs (AMD EPYC).", "Together these used 6.2 vCPU-minutes."]}}